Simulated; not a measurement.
{"formula": "RbTa3O6(TeO3)2", "space_group": "Pbcm", "property": "effective masses", "method": {"name": "r²SCAN without spin–orbit coupling or phonons, as the bare bands' conductivity masses, averaged over each edge's carriers at 300 K", "program": "The DFT code and BoltzTraP2 26.3.1", "known_error": "We have no test on bands as narrow as its holes', whose masses depend strongly on the functional, and whose real carriers often hop as small polarons, while in our tests the electrons' masses of 12 semiconductors were 8% off HSE06's."}, "notes": ["A carrier's mass is the harmonic mean over directions.", "The distance to the next band is the least at one k-point, among the states within 0.1 eV of the edge.", "Spin–orbit coupling on its heavy atoms can change the masses markedly.", "Values are capped at 50 mₑ. A heavier mass is only rough, and the interpolation's noise can make it far too light.", "Coordinates of k are in the reciprocal axes of the conventional cell.", "The remaining notes are on the crystal's structure and ground state.", "In a wide-gap oxide of Ti, V, Nb, Ta, Mo or W, the gap in r²SCAN is typically 0 to 15% below the measured edge of absorption, by our tests."], "values": {"electron_mass_mₑ": 1.5, "electron_masses_by_direction_mₑ": {"along c": 0.64, "along b": 4.9, "along a": 5.0}, "electron_density_of_states_mass_mₑ": 3.5, "effective_density_of_conduction_states_at_300_K_per_cm3": 1.6e+20, "conduction_bottom_at": "near k = (0.1, 0, 0)", "distance_to_the_next_conduction_band_eV": 0.0, "hole_mass_mₑ": 5.7, "hole_masses_by_direction_mₑ": {"along a": 2.3, "along b": 14, "along c": "over 50"}, "hole_density_of_states_mass_mₑ": 6.2, "effective_density_of_valence_states_at_300_K_per_cm3": 3.8e+20, "valence_top_at": "zone-boundary point k = (0.5, 0, 0)", "distance_to_the_next_valence_band_eV": 0.0}, "structure": {"cell": {"a": 3.949, "b": 15.041, "c": 17.612}, "sites": [["Rb", "4d", 0.2149, 0.0749, 0.25], ["Ta", "4d", 0.2607, 0.7939, 0.25], ["Ta", "8e", 0.2543, 0.6505, 0.0695], ["Te", "8e", 0.3754, 0.0869, 0.5971], ["O", "4c", 0.7054, 0.25, 0], ["O", "4d", 0.2105, 0.3007, 0.25], ["O", "8e", 0.2149, 0.1459, 0.0675], ["O", "8e", 0.2855, 0.5682, 0.5237], ["O", "8e", 0.293, 0.708, 0.1679], ["O", "8e", 0.2958, 0.6042, 0.6737], ["O", "8e", 0.2966, 0.5309, 0.127]], "relaxed_in": "r²SCAN", "starting_structure": "a calculated one from the Materials Project"}, "ground_state": {"method": "r²SCAN", "program": "dft", "energy_above_hull_meV_per_atom": 0, "magnetic_order": "none"}, "notes_on_the_results": {"notes": ["Holes, whose edge lies at the zone-boundary point k = (0.5, 0, 0): 2.30 mₑ along a, 13.6 along b and 51 along c, with a harmonic mean of 5.69. Their density-of-states mass, with all bands and valleys, is 6.16 mₑ. At the edge's own wavevector, the next band lies 0.03 eV lower. Among the states within 0.1 eV of the edge, that vertical distance falls to zero."]}, "run_times": {"this_property": ["r²SCAN single point with band energies, 9 runs (72 atoms, 10 k-points): from 13 s (bands at 1 k-point) to 5.4 min (bands at 160 k-points) on 16 vCPUs, summing to 25 min.", "BoltzTraP2, band interpolation and Boltzmann transport (72 atoms, 36 bands, 533 irreducible k-points): 9 s on 4 vCPUs (AMD EPYC).", "Together these used 6.7 vCPU-hours."]}}